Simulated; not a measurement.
{"formula": "Li4Cu3Cr3Sb2O16", "space_group": "Cm", "property": "orbital make-up of the electronic states", "method": {"name": "r²SCAN+U (U = 3 eV on Cu and 1 eV on Cr), with Löwdin's projections of the states", "program": "our DFT code", "known_error": "In our tests on eleven compounds of Cr to Ni, VASP's U, which acts on other orbitals than our DFT code's, gave the d states 1 to 9 points more of the valence edge, in one made the lowest empty state another band's, and moved the d states' centre up by up to 0.4 eV and the anion's p down by up to 0.6 in the five where those were compared, while another choice of orbitals often changes a share by 10 to 60% of itself."}, "notes": ["Our DFT code projects the states on free atoms' orbitals, made orthogonal by Löwdin's method, and our own script averages over energy, so counts and shares are approximate.", "A shell's centre is the mean energy of the middle 80% of its filled states, over all its element's atoms, and its marks are the means around their 10% and 90% points. Its count includes its share of the bonds, so a formally empty shell has one too.", "What a shell has below the lowest energy that is counted, as in the 2s bands of N, O and F, is left out, so its count can be short.", "Energies are from the Fermi level, and states are counted down to −12 eV, or −17 for Sb 5s. A shell may have gaps between its marks, so its centre is a mean and needn't be a level. Weight in a distant band can pull a mark far out, and the centre too.", "The U lowers the filled states of the shell that it acts on and raises the empty ones, so these figures depend on its size.", "Densities of states are of both spins, and are converged to about 5%, except beside narrow peaks and in dips. Those at the Fermi level are averaged over about 0.1 eV, so beside a steep edge they take in its tail.", "The rest of the states lies in shells that aren't named, such as most elements' outer s, or in no orbital, as between the atoms. Most metals' empty p shells aren't projected on, so their neighbours' counts and shares take in part of that weight.", "These states are calculated without spin–orbit coupling, which would split Sb 5p.", "The remaining notes are on the crystal's structure and ground state.", "r²SCAN+U can choose the wrong magnetic order, or give one to a crystal that really has none."], "caution": "The crystal's structure or ground state is in some doubt; see the notes after the results.", "values": {"filled_shells": {"Cu 3d": {"electrons_per_atom": 9.0, "centre_eV": -5.02, "lower_mark_eV": -6.9, "upper_mark_eV": -2.5}, "Cr 3d": {"electrons_per_atom": 4.0, "centre_eV": -2.68, "lower_mark_eV": -5.8, "upper_mark_eV": -0.5}, "Sb 5s": {"electrons_per_atom": 0.7, "centre_eV": -9.09, "lower_mark_eV": -9.4, "upper_mark_eV": -5.9}, "Sb 5p": {"electrons_per_atom": 1.1, "centre_eV": -5.8, "lower_mark_eV": -7.0, "upper_mark_eV": -3.4}, "O 2p": {"electrons_per_atom": 5.1, "centre_eV": -3.69, "lower_mark_eV": -6.4, "upper_mark_eV": -1.7}}, "states_at_the_fermi_level_per_eV_per_atom": 0.1, "mean_states_per_eV_per_atom_in_ranges_from_the_fermi_level": {"−1.5 to 0 eV": 0.3, "−0.3 to 0 eV": 0.11, "0 to 0.3 eV": 0.14, "0 to 1.5 eV": 0.14}, "shares_at_the_fermi_level_percent": {"O 2p": 41, "Cr 3d": 27, "Cu 3d": 26, "Sb 5p": 1, "the rest": 5}, "states_at_the_fermi_level_per_eV_per_atom_of_its_element": {"Cu 3d": 0.25, "Cr 3d": 0.26, "Sb 5s": 0.002, "Sb 5p": 0.02, "O 2p": 0.074}}, "structure": {"cell": {"a": 10.1, "b": 5.864, "c": 9.493, "beta": 90.35}, "sites": [["Li", "2a", 0, 0, 0], ["Li", "2a", -0.0017, 0, 0.5015], ["Li", "2a", 0.3269, 0, 0.5898], ["Li", "2a", 0.6615, 0, 0.089], ["Cu", "2a", 0.1649, 0, 0.2788], ["Cu", "4b", 0.0806, 0.2544, 0.7787], ["Cr", "2a", 0.8254, 0, 0.7777], ["Cr", "4b", 0.4095, 0.2457, 0.2775], ["Sb", "2a", 0.3299, 0, 0.0029], ["Sb", "2a", 0.6598, 0, 0.5044], ["O", "2a", 0.162, 0, 0.8995], ["O", "2a", 0.3317, 0, 0.3828], ["O", "2a", 0.4783, 0, 0.1513], ["O", "2a", 0.5121, 0, 0.6477], ["O", "2a", 0.6665, 0, 0.8826], ["O", "2a", 0.8285, 0, 0.3959], ["O", "2a", 0.993, 0, 0.1878], ["O", "2a", 0.9928, 0, 0.6878], ["O", "4b", 0.0741, 0.2504, 0.3995], ["O", "4b", 0.2393, 0.2799, 0.6489], ["O", "4b", 0.2587, 0.2267, 0.1483], ["O", "4b", 0.4122, 0.2547, 0.8984]], "relaxed_in": "r²SCAN+U (U = 3 eV on Cu and 1 eV on Cr)", "starting_structure": "a calculated one from the Alexandria database"}, "ground_state": {"method": "r²SCAN+U", "program": "our DFT code", "energy_above_hull_meV_per_atom": 60, "magnetic_order": "ferrimagnetic", "kind_of_order_is_decided_in_this_method": false}, "notes_on_the_results": {"notes": ["Within 1.5 eV of the Fermi level the density of states, per eV and atom and averaged over about 0.1 eV, is highest (0.51) at −1.05 eV. It stays above half of that from −1.38 to −0.63 eV. Within 1.5 eV of the Fermi level it is lowest (0.046) at the upper end of that range.", "The remaining notes are on the crystal's structure and ground state.", "The magnetic order is undecided, since the lowest states are too close to rank with confidence.", "The electrons with a U may settle in several states, and this is the lowest that a search found in this cell.", "The crystal comes out as a metal with its U, which suits insulators: a U favours moments, and an order of charges or orbitals that would open a gap can be missed."]}, "run_times": {"this_property": ["Our DFT code, r²SCAN+U single point with density of states (28 atoms, 196 k-points, 1,183-point k-mesh for the density of states, spin-polarised): 16 min on 16 vCPUs (Intel Xeon)."]}}